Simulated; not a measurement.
{"formula": "GeTeSe", "space_group": "Immm", "property": "relaxed structure and formation energy", "method": {"name": "r²SCAN+rVV10", "program": "dft", "known_error": "On crystals of molecules or chains in our tests, it missed measured formation enthalpies by 0.07 eV per atom and volumes by 3% on average. Its competing phases and elements may have used any of our builds. Put on one zero, their energies agreed within 0.13 meV per atom in nine of ten, but about one magnetic run in fifty ended in another state."}, "notes": ["The values with spin–orbit coupling rest on a further run, with no atom moved. All the others leave it out.", "The hull is built from a list of measured and predicted phases of these elements, in the same method. Most of those were relaxed by a learned potential and then loosely by DFT, which in a few left the potential's cell as it was.", "The states at the Fermi level are averaged over about 0.1 eV.", "The formation energy is relative to diamond Ge, trigonal Te and trigonal Se.", "Our list of phases has no other structure of this formula, so none was compared."], "structure": {"cell": {"a": 3.752, "b": 7.76, "c": 12.373}, "sites": [["Ge", "4i", 0, 0, 0.1351], ["Te", "4g", 0, 0.2572, 0], ["Se", "4j", 0.5, 0, 0.2585]], "relaxed_in": "r²SCAN+rVV10", "before_relaxation": {"source": "a calculated one from the Alexandria database", "space_group": "Immm", "cell": {"a": 3.821, "b": 8.098, "c": 12.31}, "sites": [["Ge", "4i", 0, 0, 0.137], ["Te", "4g", 0, 0.2502, 0], ["Se", "4j", 0.5, 0, 0.2624]]}}, "values": {"formation_energy_eV_per_atom": -0.108, "energy_above_hull_meV_per_atom": 65, "cohesive_energy_eV_per_atom": 3.2, "band_gap_eV": 0.0, "states_at_fermi_level_per_eV_per_atom": 0.23, "unenhanced_sommerfeld_coefficient_mJ_per_K2_per_mol_of_atoms": 0.54, "density_g_per_cm3": 5.15, "volume_Å3_per_atom": 30.02, "magnetic_order": "none", "formation_energy_with_spin_orbit_eV_per_atom": -0.108, "band_gap_with_spin_orbit_eV": 0.0, "states_at_fermi_level_with_spin_orbit_per_eV_per_atom": 0.2, "dimensions_of_bonding": 1, "is_polar": false, "nearest_neighbours_Å": {"Ge–Se": 2.42, "Ge–Te": 2.6}, "neighbours": {"Ge": "2 Se at 2.42 Å and 2 Te at 2.60 Å [GeSe₂Te₂ tetrahedron, angles 100 to 114°]", "Te": "2 Ge at 2.60 Å (80° apart)", "Se": "2 Ge at 2.42 Å (102° apart)"}, "shortest_distances_of_other_pairs_Å": {"Ge–Ge": 3.34}, "lowest_mixture_of_other_formulas": [{"formula": "GeSe2", "space_group": "I-42d", "share_of_atoms": 0.5, "formation_energy_eV_per_atom": -0.301, "structure_is_from": "the Materials Project"}, {"formula": "GeTe", "space_group": "R-3m", "share_of_atoms": 0.333, "formation_energy_eV_per_atom": -0.069, "structure_is_from": "Alexandria"}, {"formula": "Te", "share_of_atoms": 0.167}], "energy_above_that_mixture_meV_per_atom": 65}, "measured": ["Measured on GeSeTe (β): density 5.2 g/cm³ (phase obtained by shock compression).", "Measured on GeSeTe (β): density 5.2 g/cm³ (after shock compression)."], "notes_on_the_results": {"notes": ["DFT reaches this structure both by itself and after a learned potential has taken the relaxation's first steps. No distortion of lower symmetry was looked for, except any that an order of spins or orbitals brings, so the crystal may be unstable against one.", "Through its 2 Te and 2 Se, Ge shares an edge with 1 Ge, and corners with 2 Ge (Ge–Se–Ge 102°).", "The strongest bonds, judged by their lengths, form chains, and the shortest contact between those is Te–Se at 3.53 Å.", "No moments survive from a start with parallel spins.", "It has no gap, as the valence and conduction bands overlap, by at least 0.66 eV.", "With spin–orbit coupling it has no gap, as the valence and conduction bands overlap by at least 0.52 eV. Without it there is none, as they overlap by at least 0.66 eV. The two overlaps come from different k-points, so a change in them needn't all be the coupling's."]}, "run_times": {"relaxation_and_ground_state": ["The learned potential PET-MAD, first guess at the structure, which DFT may not use (6 atoms): 14 s on 4 vCPUs (AMD EPYC).", "r²SCAN+rVV10 single point, 4 runs (6 atoms): from 9 s (48 k-points, spin-polarised) to 13 s (225 k-points, spin-polarised, light settings) on 4 vCPUs (AMD EPYC), summing to 42 s.", "r²SCAN+rVV10 relaxation, 2 runs (6 atoms): 13 s (225 k-points, 9 steps) and 18 s (540 k-points, 7 steps) on 16 vCPUs (AMD EPYC).", "r²SCAN+rVV10 relaxation, 2 runs (6 atoms, 96 k-points): 12 s (4 steps) and 16 s (7 steps) on 4 vCPUs (AMD EPYC).", "r²SCAN+rVV10 single point with band energies, 2 runs (6 atoms, 288 k-points): 10 s (bands at 192 k-points) and 13 s (bands at 645 k-points) on 16 vCPUs (AMD EPYC).", "r²SCAN+rVV10 single point with band energies, 2 runs (6 atoms, 288 k-points): 10 s (bands at 18 k-points) and 10 s (bands at 10 k-points) on 4 vCPUs (AMD EPYC).", "r²SCAN+rVV10 single point with density of states (6 atoms, 128 k-points, 1,024-point k-mesh for the density of states): 8 s on 16 vCPUs (AMD EPYC).", "r²SCAN+rVV10+SOC single point with density of states (6 atoms, 128 k-points, 1,024-point k-mesh for the density of states): 22 s on 16 vCPUs (AMD EPYC).", "r²SCAN+rVV10+SOC single point with band energies (6 atoms, 128 k-points, bands at 11 k-points): 9 s on 16 vCPUs (AMD EPYC).", "Together these used 32 vCPU-minutes."]}}